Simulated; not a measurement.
{"formula": "VPd9Zn2", "space_group": "P4/mmm", "property": "plasma frequency and Fermi velocity", "method": {"name": "r²SCAN", "program": "The DFT code and BoltzTraP2 26.3.1", "known_error": "In our tests on 28 metals, its plasma frequencies missed the measured ones by 13% in the median and were mostly too high, most of all in the magnets Fe and FeSn, at 1.7 and 2.6 times the measured."}, "notes": ["BoltzTraP2 interpolated the bands from 2669 irreducible k-points. The sums over the Fermi surface are at 300 K, without spin–orbit coupling. The plasma frequency is Drude's, unscreened. All electrons are taken to have one mean free path λ, which isn't calculated. Correlations that make electrons heavier are left out.", "These are the figures of the magnetic order that is given, and can change much with that order.", "The remaining notes are on the crystal's structure and ground state.", "r²SCAN can give a metal moments that are too large, or that the real one lacks, and can choose the wrong order."], "values": {"plasma_frequency_eV": 3.35, "rms_fermi_velocity_1e5_m_per_s": 2.76, "resistivity_times_mean_free_path_1e-16_ohm_m2": 14.1, "lowest_plasma_frequency_eV": 1.99, "highest_plasma_frequency_eV": 3.85, "resistivity_times_mean_free_path_along_best_axis_1e-16_ohm_m2": 11.1, "resistivity_times_mean_free_path_along_worst_axis_1e-16_ohm_m2": 30.0}, "structure": {"cell": {"a": 3.855, "c": 11.709}, "sites": [["V", "1a", 0, 0, 0], ["Pd", "1c", 0.5, 0.5, 0], ["Pd", "2e", 0, 0.5, 0.5], ["Pd", "2h", 0.5, 0.5, 0.3305], ["Pd", "4i", 0, 0.5, 0.1628], ["Zn", "2g", 0, 0, 0.3366]], "relaxed_in": "r²SCAN", "starting_structure": "a calculated one from the Alexandria database"}, "ground_state": {"method": "r²SCAN", "program": "dft", "energy_above_hull_meV_per_atom": 27, "magnetic_order": "antiferromagnetic"}, "notes_on_the_results": {"notes": ["The plasma frequency is 3.85 eV in the ab plane and 1.99 along c, with a root mean square of 3.35. On their own k-mesh, these sums have 0.81 states per eV and atom at the Fermi level.", "The resistivity times λ is 11.1 × 10⁻¹⁶ Ω m² in the ab plane and 30.0 along c, with a harmonic mean of 14.1."]}, "run_times": {"this_property": ["r²SCAN single point with band energies, 33 runs (24 atoms, 243 k-points, spin-polarised): from 33 s (bands at 30 k-points) to 3.6 min (bands at 205 k-points) on 16 vCPUs, summing to 52 min.", "BoltzTraP2, band interpolation and Boltzmann transport, 6 runs (24 atoms): from 4 s (32 bands, 30 irreducible k-points) to 62 s (34 bands, 2,669 irreducible k-points) on 4 vCPUs (Intel Xeon), summing to 99 s.", "Together these used 14 vCPU-hours."]}}